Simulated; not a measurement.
{"formula": "YB4", "space_group": "P4/mbm", "property": "relaxed structure and ground state", "method": {"name": "HSEsol", "program": "dft", "in_general": "The crystal is relaxed with density functional theory in a plane-wave PAW code, using HSEsol, a hybrid of PBEsol with a quarter of exact exchange at short range, with spin. DFT starts from a learned potential's guess (PET-MAD or PET-OMat) where that lies near the starting structure, and from the starting structure too where the guess goes far. A few collinear magnetic orders are tried wherever a moment survives, and the relaxation keeps the starting symmetry unless such an order lowers it. All this is at 0 K, for perfectly ordered crystals, without zero-point energy, spin–orbit coupling, a Hubbard U or long-range dispersion forces. Here r²SCAN relaxes each crystal first and searches its magnetic orders. HSEsol then relaxes it again on a coarser k-mesh, and its energy is corrected to the usual mesh by the change that r²SCAN shows between the two. In HSE06, where we tested it, that leaves an error of about 2 meV per atom in an insulator, and up to 20 in a metal. Where both functionals give a crystal no moments and a gap of over 0.15 eV, and r²SCAN shows that the coarser mesh displaces its structure, that is corrected in the same way.", "caveats": ["HSEsol keeps HSE06's screening length, which HSE06's authors chose partly by its agreement with 13 solids' measured band gaps."]}, "notes": ["HSEsol began from r²SCAN's result, and ran on a coarser k-mesh. Its energy is corrected to the usual mesh by the change that r²SCAN shows between the two, which in a metal leaves it uncertain by 5 to 20 meV per atom."], "structure": {"cell": {"a": 7.052, "c": 3.986}, "sites": [["Y", "4g", 0.1817, 0.6817, 0], ["B", "4e", 0, 0, 0.2039], ["B", "4h", 0.4133, 0.9133, 0.5], ["B", "8j", 0.0386, 0.1757, 0.5]], "relaxed_in": "HSEsol", "starting_structure": "a calculated one from the Materials Project", "before_relaxation": {"space_group": "P4/mbm", "cell": {"a": 7.104, "c": 4.019}, "sites": [["Y", "4g", 0.1823, 0.6823, 0], ["B", "4e", 0, 0, 0.203], ["B", "4h", 0.4128, 0.9128, 0.5], ["B", "8j", 0.0383, 0.1758, 0.5]]}}, "values": {"volume_Å3_per_atom": 9.91, "density_g_per_cm3": 4.43, "formation_energy_eV_per_atom": -0.657, "band_gap_eV": 0.0, "magnetic_order": "none"}, "notes_on_the_results": {"notes": ["Relaxed YB₄: space group P4/mbm, 20 atoms in the primitive cell, 9.91 Å³ per atom, 4.43 g/cm³", "Neighbours: Y has 18 B at 2.71 to 3.05 Å and 5 Y (1 at 3.62 and 4 at 3.66 Å). B1 has 5 B (1 at 1.63 and 4 at 1.73 Å) and 4 Y at 2.71 Å. B2 has 3 B (2 at 1.71 and 1 at 1.73 Å) and 6 Y (4 at 2.83 and 2 at 3.05 Å). B3 has 5 B (1 at 1.71, 2 at 1.73 and 2 at 1.79 Å) and 4 Y (2 at 2.72 and 2 at 2.80 Å).", "Formation energy: −0.657 eV per atom, from hcp Y (space group P6_3/mmc, ferromagnetic in the lowest state that our search found in HSEsol, unlike the real metal) and α-rhombohedral B (space group R-3m).", "Magnetism: no moments.", "r²SCAN had relaxed the crystal to 10.13 Å³ per atom.", "Band gap (HSEsol): none, so it is a metal."]}, "run_times": {"this_calculation": ["r²SCAN single point, 4 runs (20 atoms): from 7 s (54 k-points) to 17 s (160 k-points, light settings) on 4 vCPUs, summing to 44 s.", "r²SCAN single point, 2 runs (20 atoms): 4 s (448 k-points) and 7 s (432 k-points) on 16 vCPUs (AMD EPYC).", "r²SCAN relaxation (20 atoms, 180 k-points, 5 steps): 8 s on 16 vCPUs (AMD EPYC).", "HSEsol relaxation (20 atoms, 54 k-points, 6 steps): 91 s on 16 vCPUs (AMD EPYC).", "Together these used 32 vCPU-minutes."]}}